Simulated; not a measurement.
{"formula": "RbKRuCl6", "space_group": "P312", "property": "relaxed structure and formation energy", "method": {"name": "r²SCAN+rVV10", "program": "dft"}, "notes": ["A learned potential took the relaxation's first steps, and DFT finished it. No distortion of lower symmetry was looked for, except any that an order of spins or orbitals brings, so the crystal may be unstable against one.", "The hull is built from a list of measured and predicted phases of these elements, in the same method. Most of those were relaxed by a learned potential and then loosely by DFT, which in a few left the potential's cell as it was.", "In our tests the cohesive energies of 22 transition metals missed by 0.4 eV per atom on average, and a compound carries its elements' errors in proportion.", "The formation energy is relative to bcc Rb, bcc K, hcp Ru and Cl₂ molecules.", "Our list of phases has no other structure of this formula, so none was compared.", "Its gap is called direct or indirect in the zone of the magnetic cell, which is twice as large as the crystal's primitive cell and folds its bands.", "Without a U, the gap in r²SCAN+rVV10 of a compound with moments on an open d shell can be several times too narrow.", "The calculation leaves out spin–orbit coupling, which is strong on Ru, and can change or remove the moments, and with them the order and any gap.", "r²SCAN+rVV10 can choose the wrong magnetic order, or give one to a crystal that really has none."], "caution": "Some of these results are doubtful; see the notes after them.", "values": {"formation_energy_eV_per_atom": -1.445, "energy_above_hull_meV_per_atom": 115, "cohesive_energy_eV_per_atom": 3.26, "band_gap_eV": 0.5, "gap_is_direct": true, "least_direct_gap_eV": 0.5, "density_g_per_cm3": 2.54, "volume_Å3_per_atom": 31.83, "magnetic_order": "antiferromagnetic", "kind_of_order_is_decided_in_this_method": true, "net_moment_μB_per_formula_unit": 0.0, "dimensions_of_bonding": 3, "is_polar": false, "nearest_neighbours_Å": {"Ru–Cl": 2.34, "K–Cl": 3.06, "Rb–Cl": 3.25}, "neighbours": {"Rb": "6 Cl at 3.25 Å [RbCl₆ octahedron, angles 75 to 99°]", "K": "6 Cl at 3.06 Å", "Ru": "6 Cl at 2.34 Å [RuCl₆ octahedron]", "Cl": "1 Ru at 2.34 Å, 1 K at 3.06 Å and 1 Rb at 3.25 Å"}, "lowest_mixture_of_other_formulas": [{"formula": "K2RuCl6", "space_group": "I4/mmm", "share_of_atoms": 0.5, "formation_energy_eV_per_atom": -1.542, "structure_is_from": "the Materials Project"}, {"formula": "Rb2RuCl6", "space_group": "I4/mmm", "share_of_atoms": 0.5, "formation_energy_eV_per_atom": -1.579, "structure_is_by_analogy": true}], "energy_above_that_mixture_meV_per_atom": 115}, "structure": {"cell": {"a": 7.314, "c": 6.184}, "sites": [["Rb", "1a", 0, 0, 0], ["K", "1d", "1/3", "2/3", 0.5], ["Ru", "1f", "2/3", "1/3", 0.5], ["Cl", "6l", 0.4077, 0.0728, 0.7206]], "relaxed_in": "r²SCAN+rVV10", "before_relaxation": {"source": "a calculated one from the Alexandria database", "space_group": "P312", "cell": {"a": 7.423, "c": 6.59}, "sites": [["Rb", "1a", 0, 0, 0], ["K", "1d", "1/3", "2/3", 0.5], ["Ru", "1f", "2/3", "1/3", 0.5], ["Cl", "6l", 0.4086, 0.0751, 0.7084]]}}, "notes_on_the_results": {"notes": ["In its magnetic order, a distortion strains the crystal by up to 0.4% and shifts atoms by up to 0.03 Å, which is averaged out in the structure that is given."], "on_the_method": {"known_error": "On compounds with a large volume per atom in our tests, it missed measured formation enthalpies by 0.06 eV per atom and volumes by 1.7% on average. Its competing phases and elements may have used any of our builds. Put on one zero, their energies agreed within 0.13 meV per atom in nine of ten, but about one magnetic run in fifty ended in another state."}}, "run_times": {"relaxation_and_ground_state": ["The learned potential PET-MAD, first guess at the structure, which DFT may not use (9 atoms): 19 s on 4 vCPUs (AMD EPYC).", "r²SCAN+rVV10 single point, 4 runs (9 atoms, spin-polarised): from 42 s (80 k-points, light settings) to 49 s (36 k-points) on 4 vCPUs (Intel Xeon), summing to 3.1 min.", "r²SCAN+rVV10 single point, 2 runs (spin-polarised): 15 s (18 atoms, 48 k-points, light settings) and 54 s (9 atoms, 392 k-points) on 16 vCPUs (Intel Xeon).", "r²SCAN+rVV10 relaxation (9 atoms, 150 k-points, spin-polarised, 7 steps): 1.7 min on 16 vCPUs (Intel Xeon).", "r²SCAN+rVV10 single point, 3 runs (9 atoms, light settings): from 8 s (80 k-points) to 40 s (4×4×4 k-mesh, spin-polarised) on 4 vCPUs (Intel Xeon), summing to 72 s.", "r²SCAN+rVV10 single point, 6 runs (spin-polarised): from 13 s (18 atoms, 40 k-points, light settings) to 2.1 min (18 atoms, 75 k-points) on 16 vCPUs (Intel Xeon), summing to 4.3 min.", "r²SCAN+rVV10 relaxation, 2 runs (spin-polarised): 18 s (18 atoms, 32 k-points, 5 steps) and 55 s (9 atoms, 64 k-points, 10 steps) on 16 vCPUs (Intel Xeon).", "r²SCAN+rVV10 single point with band energies, 2 runs (18 atoms, 75 k-points, spin-polarised): 28 s (bands at 17 k-points) and 85 s (bands at 109 k-points) on 16 vCPUs (Intel Xeon).", "Together these used 3.0 vCPU-hours."]}}